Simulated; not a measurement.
{"formula": "K3Y2NpS6", "space_group": "C2/m", "property": "magnetic ground state among collinear orders", "method": {"name": "r²SCAN+rVV10", "program": "dft", "known_error": "On compounds of Ce, Yb and the actinides in our tests, it told rightly whether a magnet has a net moment or is an antiferromagnet in 29 of 41, and gave moments to 30 of 43 that have no magnetic order."}, "notes": ["The moments are spins alone, and a site's is that within a sphere whose radius is about 0.4 of its atom's shortest bond.", "The values with spin–orbit coupling rest on a further run, with no atom moved and the spins started along c. All the others leave it out. A small change in an actinide's spin doesn't show that the coupling matters little.", "A partly filled 5f shell has several states in r²SCAN, and a calculation can end in one that is up to 0.1 eV per atom above the lowest, with another gap and another ranking of the magnetic orders.", "The moments on neptunium are the spins alone, without the orbital moment, which opposes the spin and is usually as large or larger. The real moments on neptunium, and their order, may be quite different, or they may vanish.", "r²SCAN puts the filled 5f levels of neptunium too high and the empty ones too low, so the real gap may be much wider than r²SCAN's."], "caution": "Some of these results are doubtful; see the notes after them.", "values": {"magnetic_order": "antiferromagnetic", "kind_of_order_is_decided_in_this_method": true, "net_moment_μB_per_formula_unit": 0.0, "site_moments_μB": {"Np": [3.64, -3.64]}, "with_spin_orbit": {"sizes_of_spin_moments_μB": {"Np": 3.48}}, "without_it_on_the_same_k_points": {"sizes_of_spin_moments_μB": {"Np": 3.64}}, "list_of_orders": [{"order": "the ground state's order (spins opposed in 2/3 of the Np–Np pairs at 7.04 Å and none at 7.64 Å)", "energy_meV_per_magnetic_atom": -0.7}, {"order": "spins opposed in 2/3 of the Np–Np pairs at 7.04 Å and all at 7.64 Å", "energy_meV_per_magnetic_atom": -0.7}, {"order": "parallel spins", "energy_meV_per_magnetic_atom": 0}, {"order": "spins opposed in none of the Np–Np pairs at 7.04 Å and all at 7.64 Å", "energy_meV_per_magnetic_atom": 0.2}]}, "structure": {"cell": {"a": 7.049, "b": 12.194, "c": 7.639, "beta": 107.84}, "sites": [["K", "2a", 0, 0, 0], ["K", "4g", 0, 0.3338, 0], ["Y", "4h", 0, 0.1662, 0.5], ["Np", "2d", 0, 0.5, 0.5], ["S", "4i", 0.2289, 0, 0.7059], ["S", "8j", 0.2389, 0.3304, 0.7058]], "relaxed_in": "r²SCAN+rVV10", "starting_structure": "a calculated one from the Alexandria database"}, "ground_state": {"method": "r²SCAN+rVV10", "program": "dft", "energy_above_hull_meV_per_atom": 2}, "notes_on_the_results": {"notes": ["By their coarse meshes of k-points, the list's energies can be several meV off.", "Spins are opposed in 2/3 of the Np–Np pairs at 7.04 Å and in none at 7.64 Å. The spins form alternating (110) layers, 5.9 Å apart. With its spins parallel, the net moment is 4.00 μB per formula unit, which counts the spin outside the spheres too.", "This is the lowest state found from six collinear starts. The list's distances and energies, per Np, are from rougher runs with fewer k-points, on the structure relaxed from parallel spins. With the full k-points, and relaxed only where that promised a gain, this state lies 3.0 meV per Np below parallel spins. Relaxing this order promised next to no gain, so its structure is the one to which the parallel start relaxed."]}}